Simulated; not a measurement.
{"formula": "Rb2AuSbBr6", "space_group": "P1", "property": "Bader charges", "method": {"name": "r²SCAN+rVV10, with Bader's analysis of the density", "program": "our DFT code", "known_error": "In our tests on over 100 crystals, our DFT code's and VASP's mean charges of an element differed by 0.01 e in the median, and by about 0.3 e at most, in perchlorates, where our DFT code's match a calculation with all the electrons."}, "notes": ["Sites are numbered by element in the order of the structure's list, and are given only where an element's atoms differ by 0.05 e or more.", "A Bader charge is not an oxidation state: in a salt it's usually smaller, and in an alloy it also counts how the atoms share the space.", "Our own script averages the atoms' charges, and gives any maximum of the density on a bond between two like atoms of a non-metal or metalloid to those atoms.", "The values leave out spin–orbit coupling.", "The remaining notes are on the crystal's structure and ground state.", "In our tests on compounds of Rh, Ir, Pd, Pt or Au with oxygen or a halogen, the gap in r²SCAN+rVV10 was typically 30 to 50% narrower than HSE06's, which may itself be too wide."], "caution": "The crystal's structure or ground state is in some doubt; see the notes after the results.", "structure": {"cell": {"a": 8.109, "b": 7.955, "c": 7.69, "alpha": 120.12, "beta": 90.25, "gamma": 119.64}, "sites": [["Rb", "1a", 0, 0, 0], ["Rb", "1a", 0.4538, 0.9754, 0.4503], ["Au", "1a", 0.2172, 0.5297, 0.5511], ["Sb", "1a", 0.7499, 0.5092, 0.2204], ["Br", "1a", 0.0439, 1.0019, 0.4624], ["Br", "1a", 0.4423, 0.0314, 0.0205], ["Br", "1a", 0.5542, 0.5257, 0.9605], ["Br", "1a", 0.5537, 0.6463, 0.5526], ["Br", "1a", 0.8927, 0.4588, 0.5525], ["Br", "1a", 0.9861, 0.4295, 0.0039]], "relaxed_in": "r²SCAN+rVV10", "starting_structure": "a calculated one from the Alexandria database"}, "values": {"mean_charges_e": {"Rb": 0.87, "Au": 0.16, "Sb": 1.4, "Br": -0.55}, "charges_of_unlike_sites_e": {"Br1": -0.64, "Br2": -0.63, "Br3": -0.57, "Br4": -0.46, "Br5": -0.45, "Br6": -0.57}, "mean_basin_volumes_Å3": {"Rb": 30.4, "Au": 30.0, "Sb": 20.8, "Br": 39.8}}, "ground_state": {"method": "r²SCAN+rVV10", "program": "our DFT code", "energy_above_hull_meV_per_atom": 62, "magnetic_order": "none"}, "notes_on_the_results": {"notes": ["The remaining notes are on the crystal's structure and ground state.", "The crystal's relaxation moved far from the starting structure."]}, "run_times": {"this_property": ["Our DFT code, r²SCAN+rVV10 single point with Bader charges (10 atoms, 5×5×5 k-mesh): 35 s on 16 vCPUs (Intel Xeon)."]}}